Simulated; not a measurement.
{"formula": "Pd5Zn3", "space_group": "Cmmm", "property": "optical response and colour of a metal", "method": {"name": "r²SCAN", "program": "dft", "known_error": "In our tests on 21 metals, its reflectance near 633 nm missed the measured one by 4 percentage points in the median, but by 19 to 28 in copper, TiN and AuAl₂, and in an earlier test by 38 in VN."}, "notes": ["The spectrum is that of independent particles, without local fields or spin–orbit coupling. The free electrons' damping isn't calculated, but taken as 0.1 eV. The transitions between bands are smeared by 0.1 eV, and their lifetimes, which would smooth peaks and dips, are left out.", "A reflectance is a flat surface's at normal incidence, and the colour is that of its mirror reflection in daylight. They and ε are means over polarisations. The film is free-standing and has that mean ε, and the sunlight is AM1.5G. The sphere is far smaller than the wavelength, and a value for a range is a mean over photon energy.", "The lowest plasmon is taken as the first energy at which ε₁ rises through zero with an ε₂ under 2, or under 5 if that zero is sharp."], "structure": {"cell": {"a": 6.804, "b": 8.23, "c": 4.074}, "sites": [["Pd", "2a", 0, 0, 0], ["Pd", "4e", 0.25, 0.25, 0], ["Pd", "4h", 0.2789, 0, 0.5], ["Zn", "2b", 0.5, 0, 0], ["Zn", "4j", 0, 0.2263, 0.5]], "relaxed_in": "r²SCAN", "starting_structure": "a calculated one from the Alexandria database"}, "values": {"unscreened_plasma_energy_of_free_electrons_eV": 5.51, "least_unscreened_plasma_energy_over_polarisations_eV": 5.01, "polarisation_of_plasmon_and_onset": "along a", "lowest_plasmon_eV": null, "interband_onset_eV": null, "reflectance_percent": {"450 nm": 55, "550 nm": 60, "633 nm": 64, "650 nm": 63}, "permittivity_at_633_nm": {"ε1": -8.7, "ε2": 21}, "interband_ε2": {"0.5 eV": 52, "0.75 eV": 33, "1 eV": 25, "1.25 eV": 26, "1.5 eV": 25, "2 eV": 20, "3 eV": 10, "5 eV": 5.2}, "plasmonic_quality_−ε1/ε2_at_633_nm": 0.41, "colour_CIELAB": {"L*": 82, "a*": 1, "b*": 5, "C*": 5}, "sunlight_absorbed_by_an_opaque_piece_percent": 36, "daylight_through_a_10_nm_film_percent": 26, "width_of_hyperbolic_range_eV": 0.0, "absorption_of_a_small_sphere_in_water_um2_per_um3": {"400 to 700 nm": 19, "700 to 1350 nm": 5.0}, "mean_interband_ε2_from_800_to_2500_nm": 30}, "ground_state": {"method": "r²SCAN", "program": "dft", "energy_above_hull_meV_per_atom": 17, "magnetic_order": "none"}, "notes_on_the_results": {"notes": ["The free electrons' plasma energy is 5.51 eV (5.9 along a, 5.0 along b and 5.6 along c). The plasmon is given for light polarised along a, where the crystal conducts best. That polarisation's ε₁ first rises through zero at 6.41 eV, but with an ε₂ of 3.6 that is too damped to count as a plasmon. With such a loss a zero counts only if its width is under a fifth of its energy, and this one's width is 4.21 eV. That polarisation has no plasmon up to 24 eV.", "For light polarised along a, the ε₂ of the transitions between bands is already over 1 at 0.3 eV, the lowest energy that is looked at, so no onset is given.", "The absorption of a small sphere of it in water has no strong, clear peak between 0.5 and 5 eV, but rises to 84 μm² per μm³ by 5 eV. The sphere's plasmon needs ε₁ near −3.5 and a small ε₂.", "From 1.05 eV to 1.37 eV, ε₁ is negative for one polarisation and positive for another, and that is the widest of several such stretches. But to count as hyperbolic it has to be larger in size than ε₂ in both, and no such range is 0.05 eV wide. Within that stretch it comes nearest at 1.21 eV, where ε is −25 + 28i along a, 2.9 + 31i along b and −4.0 + 24i along c.", "The remaining notes are on the crystal's structure and ground state.", "The crystal lies 17 meV per atom above another structure of this formula, one built by analogy with a form of Mg₃Pd₅, in space group Pbam."]}, "run_times": {"this_property": ["r²SCAN single point with independent-particle optics (8 atoms, 512 k-points, 125 bands, k·p interpolation between the k-points): 2.5 min on 4 vCPUs (Intel Xeon)."]}}